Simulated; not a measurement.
{"property": "core-level binding energies and their shifts (XPS)", "surface": "bare α-Al₂O₃(0001)", "species": "NH3 (ammonia), adsorbed whole. Its N is bonded to 1 Al of the surface.", "structure_from": "r²SCAN+rVV10 in our DFT code relaxed it, after a search with a learned potential. It's the lowest structure found in which the adsorbate stays whole, and its reactions, which may lead lower, weren't searched for. In that functional it lies at -1.83 eV from the clean slab and the free adsorbate.", "series": ["Core levels after adsorption of the hydrides of C, N, O and F on bare α-Al₂O₃(0001), changing the element", "Core levels after adsorption of the hydrides of group 15 on bare α-Al₂O₃(0001), changing the element", "Core levels after adsorption of ammonia and the methylamines on bare α-Al₂O₃(0001), changing the number of methyl groups", "Core levels after adsorption of ammonia and the primary amines, RNH2, on bare α-Al₂O₃(0001), changing the group R", "Core levels after adsorption of NHx on bare α-Al₂O₃(0001), changing the number of H", "Core levels after adsorption of NH3 on bare oxides, changing the oxide", "Core levels after adsorption of NH3 on bare Al₂O₃, changing its form and face", "Core levels after adsorption of NH3 on α-Al₂O₃(0001), changing how the surface is ended"], "slab": "The slab was cut from the bulk crystal, with 4 Al–O₃–Al layers, of which the lowest is held. Its back is bare and relaxed. Here its cell has 56 Al, 84 O, N and 3 H in all, on 1.37 nm², which makes 0.73 of the added species per nm².", "definition": "A binding energy is the energy that takes one electron out of that atom's core shell, with the other electrons relaxed and the nuclei held, as in the main line of an X-ray photoelectron spectrum (XPS). It counts from the clean face's vacuum level, with the substrate's own lines held where they are on the clean face, as spectra are aligned in practice. A measured spectrum counts from the sample's Fermi level, and so lies several eV lower, so it's the distances between the lines here, the substrate's included, that compare with one. A shift is this line less the other, so that a positive one is a higher binding energy. Its initial-state part is the change in the depth of the shell's Kohn–Sham level without a hole, and its final-state part is the rest, which is negative where the hole is better screened. Satellites, multiplets and vibrations are left out.", "method": "Plane-wave PAW DFT in VASP 6.6.1, in r²SCAN, HSE06 and PBEsol, all on that one structure, with a cutoff of 450 eV, real-space projectors, Gaussian smearing of 0.05 eV, the Γ point, and the Coulomb kernel cut off across the vacuum. The PAW files are Al_GW, O, N_GW and H. Each energy is the difference of two self-consistent total energies, with and without the hole (ΔSCF). The hole is spherical and has no spin, and the rest of the core is frozen. The runs have no spin. The electron leaves the slab. Our own classical correction turns the thin slab, with a hole in every cell, into a thick solid with one hole. It treats the hole as a charge in a layered dielectric (after Komsa and Pasquarello, Phys. Rev. Lett. 110, 095505, 2013), whose permittivity is the slab's own answer to a field in r²SCAN. With a hole the bands' fillings are held, with few or no empty bands, so VASP's warnings of too few bands and of their order are expected. The energy is minimised until a step gains under 3 meV, or for at most 16 steps (twice, if those still gain over 30), in PBEsol from the ground state's orbitals, and then in each other functional from the last one's. That aims at the state which grows out of the ground state, though where the hole pulls an empty level down, electrons can drift into it. Charges are Bader's, from critic2, and count the hole's own. They're only a rough guide to a shift, since a hole makes its atom's basin swell, and the border between two atoms of one element moves easily. So a species' gain of Bader electrons overstates what the hole draws from the slab, most of all where its atom is bonded to the surface. A bond here is a distance within about 0.4 Å of the sum of two covalent radii.", "scale": "The calculation gives only differences, so each functional is made to match one measured line of each element, which no shift depends on: N 1s at 405.52 eV in NH3 gas (as given by Jana and Herbert, 2023); Al 2p3/2 at 72.7 eV from the Fermi level in aluminium (as given by Preobrajenski et al., 2021), with HSE06 made to match r²SCAN on AlCl3 gas instead; O 1s at 539.9 eV in H2O gas (as given by Ozaki et al., 2016). ", "known_errors": "Our lab check was on OH, water and small molecules on oxides, half of them on TiO₂. r²SCAN missed 14 measured shifts between two lines of one element in one sample by 0.30 eV on average, or 11% of their mean size (HSE06 by 0.31 eV and PBEsol by 0.29 eV), and by 1.1 at most, and had the right sign in 14 of the 14 of 0.2 eV or more. It missed 4 distances between lines of unlike elements by 0.34 eV on average, or 0.16% (HSE06 by 0.26 eV and PBEsol by 0.53 eV), and by 0.5 at most. That met our own marks. The scale of Al is set in a metallic crystal, and carries over to other materials less well. On such scales r²SCAN's binding energies of gases were off from measurements by -0.1 to +0.1 eV for Sn, -1.2 to -0.3 eV for Ti, -1.1 to -0.3 eV for Cr, +0.3 to +0.4 eV for Fe and +0.2 to +0.9 eV for Co (at most 0.3%), and no other element was tested. A distance between such a line and another element's has that error too, and shifts between like compounds should be surer. On the molecules by which we chose the PAW files, r²SCAN's shifts differed on average from those of all-electron PySCF, whose whole core relaxes, by 0.04 eV for N (1%; 8 molecules; 0.02 eV in the final-state part alone), 0.15 eV for Al (6%; 6 molecules; 0.09 eV in the final-state part alone) and 0.03 eV for O (2%; 8 molecules; 0.05 eV in the final-state part alone). In tests on a few insulators and semiconductors, a line moved by 0.03 eV on average and 0.16 at most with the holes twice as far apart, at the same coverage (21 holes, in PBEsol); by 0.03 eV on average and 0.10 at most with a thicker slab (9 holes, in PBEsol); by 0.01 eV on average and 0.08 at most with a finer k-mesh (15 holes, in PBEsol); by 0.03 eV on average and 0.13 at most with a cutoff of 600 eV and exact projectors (9 holes, in r²SCAN). Between our thin slabs of one compound, the distance of the substrate's own lines from each other varies by up to about 0.4 eV (0.7 in SrTiO₃). No shift of a surface species from a free molecule was checked against measurements, and such a one also has the error of the face's vacuum level. The lines are for this coverage, and include the field of the species in the other cells. In three PBEsol tests outside metals, a quarter of the coverage moved a line by 0.14 to 0.37 eV, or 14 to 27% of the species' change to the vacuum level. A line also depends on its structure: bonds 0.02 Å shorter moved one molecule's Hf 4f by 0.22 eV.", "substrate": {"about": "Its own lines are of a hole on one atom near the clean slab's middle, which is only 3 Å under its outermost atoms, moved by their initial-state shifts to the mean of that element's atoms there.", "binding_energy_eV": {"Al 2p3/2": {"r²SCAN": 78.69, "HSE06": 78.57, "PBEsol": 78.47}, "O 1s": {"r²SCAN": 535.34, "HSE06": 535.24, "PBEsol": 535.46}}, "electronic_permittivity_in_the_slab's_middle_in_r²SCAN": 3.2, "change_of_the_vacuum_level_from_the_clean_face's_in_r²SCAN_eV": -0.81}, "lines": [{"line": "N 1s", "atom": "N1", "which_is": "N in NH3, bonded to 3 H, and to Al of the surface", "atoms_like_it_with_itself": 1, "bond_lengths_ang": {"H": [1.02, 1.02, 1.02], "surface Al": [1.97]}, "height_over_the_clean_face's_outermost_heavy_atom_ang": 2.3, "binding_energy_eV": {"r²SCAN": 407.36, "HSE06": 407.39, "PBEsol": 407.28}, "shifts": [{"from": "free NH3's N bonded to 3 H", "eV": {"r²SCAN": 1.84, "HSE06": 1.87, "PBEsol": 1.76}, "initial-state_part_in_r²SCAN_eV": 2.97, "final-state_part_in_r²SCAN_eV": -1.13}], "in_r²SCAN": {"bader_charge_without_and_with_the_hole_e": [-1.33, -1.31], "species'_gain_of_bader_electrons_with_the_hole": 0.11, "correction_for_the_hole's_images_already_included_eV": 2.52}}, {"line": "Al 2p3/2", "atom": "Al2", "which_is": "surface Al bonded to 3 O, and to N of the species", "atoms_like_it_with_itself": 1, "bond_lengths_ang": {"O": [1.72, 1.72, 1.72], "species N": [1.97]}, "height_over_the_clean_face's_outermost_heavy_atom_ang": 0.3, "binding_energy_eV": {"r²SCAN": 78.43, "HSE06": 78.36, "PBEsol": 78.34}, "shifts": [{"from": "the substrate's own line", "eV": {"r²SCAN": -0.26, "HSE06": -0.21, "PBEsol": -0.14}, "initial-state_part_in_r²SCAN_eV": -0.72, "final-state_part_in_r²SCAN_eV": 0.46}], "in_r²SCAN": {"bader_charge_without_and_with_the_hole_e": [2.47, 2.95], "correction_for_the_hole's_images_already_included_eV": 2.21}}], "agreement_of_the_functionals": {"shifts_whose_sign_they_agree_on": 2, "shifts_whose_sign_they_disagree_on": 0, "their_mean_span": "0.12 eV, or 11% of the shifts' mean size"}, "clean_face's_top_atoms'_binding_energies_in_r²SCAN_eV": ["Al bonded to 3 O, 0.0 Å deep: 79.04", "Al bonded to 6 O, 1.0 Å deep: 78.19", "Al bonded to 6 O, 1.3 Å deep: 78.65"], "structure": {"about": "In Å, with z along the outward normal. The atoms with lines are numbered, and the rest of the species and the slab's nearest atoms follow.", "cell_ang": [[12.576, 0.0, 0.0], [-6.288, 10.891, 0.0], [0.0, 0.0, 20.0]], "atoms": ["N1 0.00 0.00 0.00", "Al2 -0.02 0.00 -1.97", "H -0.92 0.21 0.38", "H 0.66 0.70 0.34", "H 0.29 -0.91 0.35", "O 1.53 -0.59 -2.42", "O -0.29 1.63 -2.42", "O -1.30 -1.05 -2.42", "Al -1.81 2.05 -3.26", "Al 2.65 0.51 -3.27", "Al -0.91 -2.58 -3.26", "O -1.55 0.63 -4.57", "O 0.19 -1.64 -4.57", "O 1.29 1.00 -4.57", "O -2.93 0.96 -2.38", "O 0.59 -3.01 -2.38", "O 2.27 2.03 -2.38", "Al 0.87 2.57 -3.54", "Al -2.70 -0.52 -3.54", "Al 1.76 -2.06 -3.54", "Al -0.02 0.00 -5.41"]}, "run_times": ["the ground state of a slab in VASP, in PBEsol and then r²SCAN and then HSE06, with its answer to a field (144 atoms): 1,234 s on 16 vCPUs (AMD EPYC).", "a core hole of a slab in VASP, in PBEsol and then r²SCAN and then HSE06, 2 runs (144 atoms): 672 to 811 s each on 16 vCPUs (AMD EPYC, Intel Xeon)."]}